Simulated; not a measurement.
{"formula": "Sb3NS3", "space_group": "P6_3/m", "property": "relaxed structure and formation energy", "method": {"name": "r²SCAN+rVV10", "program": "our DFT code"}, "notes": ["A learned potential took the relaxation's first steps, and DFT finished it. No distortion of lower symmetry was looked for, except any that an order of spins or orbitals brings, so the crystal may be unstable against one.", "The values with spin–orbit coupling rest on a further run, with no atom moved. All the others leave it out. In our tests on six compounds, our DFT code and VASP differed by 0.01 eV per atom on average in the coupling's effect on the formation energy.", "The hull is built from a list of measured and predicted phases of these elements, in the same method. Most of those were relaxed by a learned potential and then loosely by DFT, which in a few left the potential's cell as it was.", "The formation energy is relative to rhombohedral Sb, N₂ molecules and orthorhombic S₈.", "Our list of phases has no other structure of this formula, so none was compared.", "Without spin–orbit coupling, a narrow gap in r²SCAN+rVV10 of a compound of Sb, Te, Hg or Tl can be too wide as well as too narrow."], "structure": {"cell": {"a": 8.524, "c": 5.542}, "sites": [["Sb", "6h", 0.1032, 0.4194, 0.25], ["N", "2c", "1/3", "2/3", 0.25], ["S", "6h", 0.3928, 0.334, 0.25]], "relaxed_in": "r²SCAN+rVV10", "before_relaxation": {"source": "a calculated one from the Alexandria database", "space_group": "P6_3/m", "cell": {"a": 8.665, "c": 5.574}, "sites": [["Sb", "6h", 0.1035, 0.4205, 0.25], ["N", "2c", "1/3", "2/3", 0.25], ["S", "6h", 0.3787, 0.3301, 0.25]]}}, "values": {"formation_energy_eV_per_atom": -0.132, "energy_above_hull_meV_per_atom": 103, "cohesive_energy_eV_per_atom": 3.33, "band_gap_eV": 0.96, "gap_is_direct": false, "least_direct_gap_eV": 1.0, "density_g_per_cm3": 4.53, "volume_Å3_per_atom": 24.91, "magnetic_order": "none", "formation_energy_with_spin_orbit_eV_per_atom": -0.121, "band_gap_with_spin_orbit_eV": 0.93, "least_direct_gap_with_spin_orbit_eV": 0.97, "dimensions_of_bonding": 3, "is_polar": false, "nearest_neighbours_Å": {"Sb–N": 2.04, "Sb–S": 2.58}, "neighbours": {"Sb": "1 N at 2.04 Å and 4 S (1 at 2.58, 2 at 2.79 and 1 at 2.90 Å) [1 more S at 3.45 Å]", "N": "3 Sb at 2.04 Å", "S": "4 Sb (1 at 2.58, 2 at 2.79 and 1 at 2.90 Å)"}, "shortest_distances_of_other_pairs_Å": {"Sb–Sb": 3.53}, "lowest_mixture_of_other_formulas": [{"formula": "Sb2S3", "space_group": "Pnma", "share_of_atoms": 0.714, "formation_energy_eV_per_atom": -0.319, "structure_is_from": "the Materials Project"}, {"formula": "N2", "space_group": "P4_2/mnm", "share_of_atoms": 0.143, "formation_energy_eV_per_atom": -0.047, "structure_is_from": "the Materials Project"}, {"formula": "Sb", "share_of_atoms": 0.143}], "energy_above_that_mixture_meV_per_atom": 103}, "notes_on_the_results": {"notes": ["Through its 1 N and 4 S, Sb shares edges with 4 Sb, and corners with 6 Sb (Sb–S–Sb 97 to 166°).", "No moments survive from a start with parallel spins.", "The band gap is indirect, from a point near k = (0.35, 0.29, 0.45) to a point near k = (0.49, 0, 0.44). At their nearest, the two edges' k-points lie 0.21 Å⁻¹ apart. The least direct gap lies at a point near k = (0.44, 0.09, 0.44). Here k is in the reciprocal axes of the conventional cell."], "on_the_method": {"known_error": "On compounds with a large volume per atom in our tests, it missed measured formation enthalpies by 0.06 eV per atom and volumes by 1.7% on average. Its competing phases and elements may have used any of our builds. Put on one zero, their energies agreed within 0.13 meV per atom in nine of ten, but about one magnetic run in fifty ended in another state."}}, "run_times": {"relaxation_and_ground_state": ["The learned potential PET-MAD, first guess at the structure, which DFT may not use (14 atoms): 11 s on 4 vCPUs (AMD EPYC).", "Our DFT code, r²SCAN+rVV10 single point, 2 runs (14 atoms, 36 k-points): 9 s and 13 s (spin-polarised) on 4 vCPUs (AMD EPYC).", "Our DFT code, r²SCAN+rVV10 single point (14 atoms, 175 k-points): 6 s on 16 vCPUs (AMD EPYC).", "Our DFT code, r²SCAN+rVV10 relaxation, 2 runs (14 atoms): 8 s (36 k-points, 7 steps) and 13 s (175 k-points, 8 steps) on 16 vCPUs (AMD EPYC).", "Our DFT code, r²SCAN+rVV10 single point with band energies, 3 runs (14 atoms, 36 k-points): from 8 s (bands at 55 k-points) to 10 s (bands at 63 k-points) on 16 vCPUs (AMD EPYC), summing to 26 s.", "Our DFT code, r²SCAN+rVV10 single point with band energies, 2 runs (14 atoms, 36 k-points, bands at 21 k-points): 12 to 13 s each on 4 vCPUs (AMD EPYC).", "Our DFT code, r²SCAN+rVV10+SOC single point with band energies (14 atoms, 36 k-points, bands at 12 k-points): 11 s on 16 vCPUs (AMD EPYC).", "Together these used 21 vCPU-minutes."]}}